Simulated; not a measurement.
{"formula": "Ni2ZrAl", "space_group": "Fm-3m", "property": "relaxed structure and ground state", "method": {"name": "rVV10", "program": "VASP 6.6.1", "in_general": "The crystal is relaxed with density functional theory in VASP, a plane-wave PAW code, using rVV10, a nonlocal van der Waals functional, with spin. DFT starts from a learned potential's guess (PET-MAD or PET-OMat) where that lies near the starting structure, and from the starting structure too where the guess goes far. A few collinear magnetic orders are tried wherever a moment survives, and the relaxation keeps the starting symmetry unless such an order lowers it. All this is at 0 K, for perfectly ordered crystals, without zero-point energy, spin–orbit coupling or a Hubbard U. VASP gives the energies, forces and stresses, and our own optimiser moves the atoms and the cell, with the stress corrected for the finite cutoff."}, "structure": {"cell": {"a": 6.154}, "sites": [["Ni", "8c", 0.25, 0.25, 0.25], ["Zr", "4a", 0, 0, 0], ["Al", "4b", 0.5, 0.5, 0.5]], "relaxed_in": "rVV10", "starting_structure": "a calculated one from the Materials Project", "before_relaxation": {"space_group": "Fm-3m", "cell": {"a": 6.08}, "sites": [["Ni", "8c", 0.25, 0.25, 0.25], ["Zr", "4a", 0, 0, 0], ["Al", "4b", 0.5, 0.5, 0.5]]}}, "values": {"volume_Å3_per_atom": 14.57, "density_g_per_cm3": 6.71, "formation_energy_eV_per_atom": -0.604, "band_gap_eV": 0.0, "magnetic_order": "none"}, "notes_on_the_results": {"notes": ["Relaxed Ni₂ZrAl: space group Fm-3m, 4 atoms in the primitive cell, 14.57 Å³ per atom, 6.71 g/cm³", "Neighbours: Ni has 4 Al at 2.66 Å, 4 Zr at 2.66 Å and 6 Ni at 3.08 Å. Zr has 8 Ni at 2.66 Å and 6 Al at 3.08 Å. Al has 8 Ni at 2.66 Å and 6 Zr at 3.08 Å.", "Formation energy: −0.604 eV per atom, from ferromagnetic fcc Ni (space group Fm-3m), hcp Zr (space group P6_3/mmc) and fcc Al (space group Fm-3m).", "Magnetism: no moments. No lower state came from starting with parallel or opposed spins.", "Band gap (rVV10): none, so it is a metal. The density of states at the Fermi level, averaged over about 0.1 eV, is 0.85 per eV per atom."]}, "run_times": {"this_calculation": ["VASP, rVV10 single point, 16 runs (light settings): from 21 s (4 atoms, 432 k-points) to 3.0 min (8 atoms, 256 k-points, spin-polarised) on 16 vCPUs, summing to 18 min.", "The learned potential PET-OMat, finite-difference Hessian to precondition DFT's relaxation, 2 runs (4 atoms): 8 to 9 s each on 4 vCPUs (Intel Xeon).", "VASP, rVV10 relaxation, 2 runs (4 atoms, 3 steps): 98 s (7×7×7 k-mesh) and 2.5 min (12×12×12 k-mesh) on 16 vCPUs.", "VASP, rVV10 single point with band energies (4 atoms, 9×9×9 k-mesh, bands at 72 k-points): 57 s on 16 vCPUs (AMD EPYC).", "Together these used 6.1 vCPU-hours."]}}